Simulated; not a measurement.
{"material": "MgY on 3C-SiC(110)", "family": "contacts to silicon carbide", "design": {"semiconductor": "3C-SiC", "face": "(110)", "contact": "MgY"}, "name": "MgY on 3C-SiC(110)", "semiconductor": "3C-SiC", "semiconductor_face": "(110)", "contact": "MgY", "contact_structure": "relaxed from COD 1539461", "contact_space_group": "Pm-3m", "spin": "none, so any magnetic order is left out", "terminating_element": null, "segregated_element": null, "method": "Periodic cells of alternating semiconductor and contact, each with two interfaces and its own orientation of the contact, which takes the strain. The learned potential PET-MAD chose each cell's endings and arrangement. Our DFT code then relaxed all but the semiconductor's middle in r²SCAN (PAW, 480 eV). A barrier joins r²SCAN's Fermi level to the bulk's HSE06 band edges through the electrostatic potential in that middle, with spin–orbit coupling in the valence edge. It and the interface energy are means of the cell's two interfaces. The interface energy is against the bulk semiconductor and the strained contact, whose strain energy is the learned potential's, at the chemical potentials given, which are in the middle of any range that is left free, and against the pure element for any added atoms. That with no reservoir has each cell at the potentials that favour it least, of those that the two crystals allow. A relaxation has settled once its forces are under 0.12 eV/Å and the next step promises under 0.03 eV, or once they are under 0.35 eV/Å and two steps have gained under 0.03 eV.", "check_against_measurements": {"summary": "This method failed its comparison with measurements on such contacts. Against 8 published barriers of cleanly laid or reacted contacts on bare 6H-SiC, it was 0.39 eV off (root mean square), and 0.18 eV too high on average. Seven more, on oxygen-covered 3C-SiC, were 0.71 eV too low. Over all 15, the difference between two contacts was 0.51 eV off, which is worse than the 0.41 eV of predicting none, and had the right sign in only 12 of 23 pairs that differ by 0.2 eV or more. Most compounds, and interface energies, are unchecked. The calculated gaps are 0.11 to 0.14 eV under the measured ones in Hara's thesis (Kyoto University). So these values are this method's, and aren't known to be a real contact's.", "properties": {}}, "notes": ["with one cell, the barrier is that of the arrangement found, and another search could give a different one", "every interface is clean and at 0 K; the search lets the outer 3 to 4 Å of each crystal mix, which for a reactive metal can take up most or all of the contact, as that may be only 11 Å thick", "the search is short and can miss the lowest arrangement, and the barriers have no image lowering or band bending", "the k-mesh is shifted to leave out the zone's centre, so states at a band's very edge aren't sampled; a negative barrier means that the Fermi level lies in the band, and its size is rough", "VASP supplied the band edges' small steps from the k-mesh to the true extrema, and the spin–orbit shift"], "electron_barrier_eV": 0.66, "hole_barrier_eV": 1.56, "hse06_band_gap_eV": 2.22, "interface_energy_J_per_m2": 1.23, "interface_energy_with_no_reservoir_J_per_m2": 1.23, "values_are": "means over the cells", "cells_without_a_result": 0, "barrier_standard_error_eV": 0.27, "barrier_standard_error_is": "from the 0.27 eV by which such a contact's cells usually scatter", "chemical_potentials_against_the_elements_eV": {"Si": -0.36, "C": -0.36, "Mg": -0.13, "Y": -0.13}, "cells": [{"contact_face": "(110)", "contact_strains_percent": [-1.2, -1.2], "area_angstrom2": 40.2, "formula": "C36Mg12Si36Y12", "electron_barrier_eV": 0.66, "hole_barrier_eV": 1.56, "interface_energy_J_per_m2": 1.23, "k_mesh": [6, 4, 1], "largest_force_eV_per_angstrom": 0.065, "relaxation_settled": true, "thickest_mixed_layer_angstrom": 0.0, "contact_atoms": 24, "contact_atoms_over_3.6_angstrom_from_the_semiconductors": 16, "structure_from_the_learned_potential": {"lattice_angstrom": [[3.079, 4.354, 0.0], [-6.157, 4.354, 0.0], [0.003, -2.166, 34.746]], "species": ["Y", "Y", "Mg", "Mg", "Mg", "Y", "Y", "Mg", "C", "C", "Si", "Si", "Si", "C", "Si", "Si", "C", "C", "C", "Si", "Si", "C", "Si", "C", "Si", "C", "Si", "C", "Si", "C", "Si", "C", "Si", "C", "Si", "C", "Si", "C", "Si", "C", "Si", "C", "Si", "C", "Si", "C", "Si", "C", "Si", "C", "Si", "C", "Si", "C", "Si", "C", "Si", "C", "Si", "C", "Si", "C", "Si", "C", "Si", "C", "Si", "C", "Si", "C", "C", "C", "Si", "Si", "C", "Si", "Si", "Si", "C", "C", "Mg", "Y", "Y", "Mg", "Mg", "Mg", "Y", "Y", "Mg", "Mg", "Y", "Y", "Mg", "Mg", "Y", "Y"], "cartesian_positions_angstrom": [[-1.503, 1.222, -13.346], [-4.628, 3.42, -13.335], [1.601, 2.294, -13.333], [-1.559, 4.512, -13.317], [-3.069, 2.31, -10.671], [0.048, 3.411, -10.652], [-3.064, 5.506, -10.522], [0.025, 0.228, -10.272], [-3.051, 3.354, -8.555], [-3.106, 7.544, -8.519], [-1.487, 6.612, -8.423], [-1.532, 2.258, -8.401], [1.473, 2.206, -8.375], [-0.009, 3.288, -8.374], [-3.092, 8.66, -6.978], [-3.06, 4.373, -6.98], [1.54, 5.427, -6.94], [-1.524, 5.466, -6.919], [-4.636, 5.397, -6.915], [-0.008, 4.37, -6.915], [-1.536, 6.546, -5.385], [-3.069, 3.277, -5.412], [-4.626, 6.521, -5.385], [-3.09, 7.612, -5.398], [-1.533, 2.182, -5.389], [0.002, 3.27, -5.376], [-3.079, 4.354, -3.848], [-1.539, 5.442, -3.848], [-6.157, 4.354, -3.848], [-4.618, 5.442, -3.848], [0.0, 4.354, -3.848], [-1.539, 1.088, -3.848], [-1.539, 6.531, -2.309], [-3.079, 3.265, -2.309], [-4.618, 6.531, -2.309], [-3.079, 7.619, -2.309], [-1.539, 2.177, -2.309], [0.0, 3.265, -2.309], [-3.079, 4.354, -0.77], [-1.539, 5.442, -0.77], [-6.157, 4.354, -0.77], [-4.618, 5.442, -0.77], [0.0, 4.354, -0.77], [-1.539, 1.088, -0.77], [-1.539, 6.531, 0.77], [-3.079, 3.265, 0.77], [-4.618, 6.531, 0.77], [-3.079, 7.619, 0.77], [-1.539, 2.177, 0.77], [0.0, 3.265, 0.77], [-3.079, 4.354, 2.309], [-1.539, 5.442, 2.309], [-6.157, 4.354, 2.309], [-4.618, 5.442, 2.309], [0.0, 4.354, 2.309], [-1.539, 1.088, 2.309], [-1.539, 6.531, 3.848], [-3.079, 3.265, 3.848], [-4.618, 6.531, 3.848], [-3.079, 7.619, 3.848], [-1.539, 2.177, 3.848], [0.0, 3.265, 3.848], [-3.073, 4.358, 5.39], [-1.537, 5.445, 5.373], [-6.154, 4.368, 5.386], [-4.61, 5.453, 5.411], [-0.007, 4.344, 5.386], [-1.549, 1.081, 5.398], [-1.547, 6.544, 6.913], [-0.019, 3.219, 6.915], [-3.063, 7.641, 6.918], [-3.078, 3.249, 6.938], [1.557, 2.194, 6.98], [-1.553, 2.129, 6.979], [-1.549, 5.459, 8.368], [-0.064, 4.38, 8.377], [-3.07, 4.426, 8.407], [0.054, 0.077, 8.422], [1.514, 5.364, 8.52], [-4.589, 5.526, 8.552], [-1.506, 2.41, 10.269], [1.557, 3.342, 10.522], [-1.485, 5.598, 10.641], [-4.605, 4.49, 10.668], [-3.09, 6.7, 13.313], [0.065, 4.484, 13.327], [-0.005, 1.253, 13.333], [-3.035, 3.412, 13.345], [-4.591, 4.517, 16.029], [-1.506, 2.33, 16.035], [1.566, 3.421, 16.027], [-1.511, 5.599, 15.996], [-3.046, 6.685, 18.708], [0.027, 4.517, 18.714], [0.028, 1.245, 18.748], [-3.052, 3.421, 18.716]]}, "structure_relaxed_in_r2scan": {"lattice_angstrom": [[3.079, 4.354, 0.0], [-6.157, 4.354, 0.0], [0.01, -2.161, 34.725]], "species": ["Y", "Y", "Mg", "Mg", "Mg", "Y", "Y", "Mg", "C", "C", "Si", "Si", "Si", "C", "Si", "Si", "C", "C", "C", "Si", "Si", "C", "Si", "C", "Si", "C", "Si", "C", "Si", "C", "Si", "C", "Si", "C", "Si", "C", "Si", "C", "Si", "C", "Si", "C", "Si", "C", "Si", "C", "Si", "C", "Si", "C", "Si", "C", "Si", "C", "Si", "C", "Si", "C", "Si", "C", "Si", "C", "Si", "C", "Si", "C", "Si", "C", "Si", "C", "C", "C", "Si", "Si", "C", "Si", "Si", "Si", "C", "C", "Mg", "Y", "Y", "Mg", "Mg", "Mg", "Y", "Y", "Mg", "Mg", "Y", "Y", "Mg", "Mg", "Y", "Y"], "cartesian_positions_angstrom": [[-1.507, 1.218, -13.322], [-4.632, 3.422, -13.338], [1.613, 2.302, -13.315], [-1.578, 4.513, -13.308], [-3.093, 2.321, -10.641], [0.018, 3.413, -10.65], [-3.059, 5.517, -10.466], [0.033, 0.21, -10.264], [-3.045, 3.361, -8.556], [-3.095, 7.525, -8.523], [-1.469, 6.609, -8.412], [-1.532, 2.277, -8.378], [1.468, 2.21, -8.385], [-0.006, 3.297, -8.381], [-3.088, 8.656, -6.976], [-3.059, 4.381, -6.971], [1.546, 5.426, -6.942], [-1.52, 5.467, -6.91], [-4.639, 5.399, -6.918], [-0.005, 4.374, -6.908], [-1.535, 6.544, -5.38], [-3.068, 3.277, -5.411], [-4.628, 6.52, -5.384], [-3.088, 7.61, -5.399], [-1.532, 2.182, -5.386], [0.003, 3.269, -5.376], [-3.079, 4.354, -3.848], [-1.539, 5.442, -3.848], [-6.157, 4.354, -3.848], [-4.618, 5.442, -3.848], [0.0, 4.354, -3.848], [-1.539, 1.088, -3.848], [-1.539, 6.531, -2.309], [-3.079, 3.265, -2.309], [-4.618, 6.531, -2.309], [-3.079, 7.619, -2.309], [-1.539, 2.177, -2.309], [0.0, 3.265, -2.309], [-3.079, 4.354, -0.77], [-1.539, 5.442, -0.77], [-6.157, 4.354, -0.77], [-4.618, 5.442, -0.77], [0.0, 4.354, -0.77], [-1.539, 1.088, -0.77], [-1.539, 6.531, 0.77], [-3.079, 3.265, 0.77], [-4.618, 6.531, 0.77], [-3.079, 7.619, 0.77], [-1.539, 2.177, 0.77], [0.0, 3.265, 0.77], [-3.079, 4.354, 2.309], [-1.539, 5.442, 2.309], [-6.157, 4.354, 2.309], [-4.618, 5.442, 2.309], [0.0, 4.354, 2.309], [-1.539, 1.088, 2.309], [-1.539, 6.531, 3.848], [-3.079, 3.265, 3.848], [-4.618, 6.531, 3.848], [-3.079, 7.619, 3.848], [-1.539, 2.177, 3.848], [0.0, 3.265, 3.848], [-3.07, 4.359, 5.385], [-1.536, 5.446, 5.376], [-6.152, 4.368, 5.38], [-4.607, 5.453, 5.411], [-0.009, 4.343, 5.384], [-1.549, 1.079, 5.399], [-1.543, 6.551, 6.907], [-0.02, 3.222, 6.919], [-3.059, 7.644, 6.909], [-3.071, 3.249, 6.941], [1.56, 2.204, 6.97], [-1.547, 2.125, 6.976], [-1.545, 5.474, 8.379], [-0.07, 4.387, 8.385], [-3.07, 4.453, 8.378], [0.072, 0.078, 8.412], [1.525, 5.348, 8.524], [-4.583, 5.538, 8.555], [-1.502, 2.391, 10.262], [1.561, 3.348, 10.468], [-1.52, 5.595, 10.648], [-4.631, 4.504, 10.641], [-3.112, 6.699, 13.31], [0.078, 4.489, 13.317], [-0.008, 1.255, 13.34], [-3.041, 3.404, 13.324], [-4.578, 4.519, 16.001], [-1.53, 2.317, 16.019], [1.565, 3.42, 16.028], [-1.512, 5.593, 15.987], [-3.069, 6.672, 18.71], [0.04, 4.52, 18.728], [0.028, 1.241, 18.742], [-3.052, 3.421, 18.7]]}}], "run_times": ["structure search with the learned potential PET-MAD (96 atoms): 452 s on 16 vCPUs (AMD EPYC).", "r²SCAN relaxation in our DFT code (96 atoms): 113 s on 16 vCPUs (Intel Xeon).", "r²SCAN single point in our DFT code (96 atoms): 186 s on 16 vCPUs (Intel Xeon)."]}